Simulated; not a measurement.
{"subject": "A step of wet etching: the Ge–O bond of Ge(OH)₃–OGe(OH)₃, attacked in water by OH⁻, with 3 further water molecules", "context": "The cluster is a free molecule that stands for one site of GeO₂, with no lattice to hold it. The etchant is met in TMAH, KOH and ammonia baths. Clusters and etchants are crossed systematically, so this needn't be a workable etch, and one step's rate isn't a film's etch rate.", "cluster_smiles": "[OH][Ge]([OH])([OH])[O:2][Ge:1]([OH])([OH])[OH]", "etchant_smiles": "[OH-:3]", "numbered_atoms": "1 is the centre, 2 leaves it, and 3 or an atom like it attacks. Protons on N, O, S and halogens are free to move, so the names are of the starting forms.", "total_charge": -1, "method": {"search": "A learned potential (OrbMol-v2), with a correction for the solvent that we fitted to DFT, searched at random for the complexes, intermediates and saddles, with protons passing directly or by way of the other molecules. It kept only paths on which the named etchant breaks the named bond, though a water may bind the centre too, and which leave the cluster's other bonds whole. So an attack by another of the molecules, on another bond or on a capping group may be faster. Most of that search ran on a quicker network that we taught to copy the potential, which then refined the lowest. All structures are closed shells, so no path by way of radicals, or of the solid's own electrons and holes, was searched.", "structures_and_vibrations": "B3LYP-D4 in PySCF, in a C-PCM continuum of water with SMD's radii (but at least 2 Å for metals), then converged the lowest candidates, followed each saddle downhill to both its ends by relaxations in short steps, and gave the vibrations, by differences of its forces. Its basis is def2-SVP on H to F, and def2-TZVP on heavier atoms without the main groups' f functions, with diffuse functions on N, chalcogens and halogens. Every structure, vibration and energy here is from DFT or beyond. ", "energies": "Final energies are single points by PySCF, in the def2-TZVPD basis with density fitting, in SMD's continuum of water at 25 °C, with SMD18's radii for Br and I and at least 2 Å for each metal. Elements past Kr have def2's scalar-relativistic core potentials, and there is no other relativity, no spin–orbit coupling and no counterpoise correction. The second continuum is C-PCM, with 1.2 times the van der Waals radii (1.32 Å for H, and at least 2.4 Å for metals) and no surface tensions. The values in a vacuum are on the same structures. There most ions with two or more negative charges don't bind their last electrons, which only the basis holds in. CCSD(T) is a composite estimate of its basis limit in a vacuum, with ωB97M-V's solvation energy added: Hartree–Fock in quadruple zeta, MP2's correlation extrapolated from triple and quadruple zeta (both by PySCF), and Psi4's DLPNO-CCSD(T) less its local MP2 in triple zeta, with its normal cut-offs, but for a tight one on pairs and looser ones on triples. The bases are jun-cc-pV(n+d)Z for H, B to F and Al to Cl, cc-pwCVnZ for the d block, and aug-cc-pwCVnZ less its highest diffuse shell for the heavier p block, with core potentials from Cu on. The d block's outer cores and the heavier p block's d shells are correlated, and other cores are frozen. On 14 small reactions of ours, the local approximation was 0.014 eV (0.6% of their mean size) from canonical CCSD(T) on average, and at most 0.04 eV (3%), and bound every complex a little too weakly.", "charges_and_bond_orders": "Charges, Wiberg's bond orders (both in intrinsic atomic orbitals) and frontier levels are ωB97M-V's in SMD. Atoms are numbered by their lines in that point's own structure, and angles are in degrees.", "free_energies": "A free energy adds to each method's energy the zero-point and thermal terms of a rigid rotor and harmonic oscillator, with Grimme's free-rotor entropy for soft modes, at 1 mol/L. Each state is the lowest arrangement that was found for it, with no symmetry number or entropy of conformers, so values are for one bond. Changes of conformer and of hydrogen bonds, the moves of protons away from an intermediate's centre or within the reactants' and products' complexes, and a metal's uptake of water are all taken to be fast.", "barriers_and_rates": "The barrier is the largest rise in free energy along the path, from the separate reactants, their complex, or any intermediate that is reached before that rise's top. B3LYP-D4, with estimated thermal terms, judges which minima off the path are so reached. But where such a minimum seemed deep enough to raise the barrier, and its way in lay within about 30 kJ/mol of that top, ωB97M-V at 25 °C settles it for all methods. Every method's barrier is along the path that is lowest by ωB97M-V, which needn't be its own lowest. Rates are Eyring's, with no tunnelling or recrossing. The continuum is that of pure water at 25 °C at every temperature, which is a rough stand-in for a hot or concentrated bath, and its own entropy is counted in the energy. Bringing molecules together costs a gas's entropy here, so a barrier from the separate reactants probably grows too fast with temperature, by roughly 15 kJ/mol in 100 K, and these rates give no reliable activation energy."}, "known_errors": "These calculations missed their check against measurements, in every method. On 31 measured rates of molecules in water, ωB97M-V's barriers are 13 kJ/mol (17%) off on average, which is over a hundredfold in rate. It orders 49 of 53 clearly different pairs of molecules' rates rightly, but its differences are about as far off as the measured ones are large. Against 19 etch rates of Si, Ge and their compounds, each taken as one site's barrier, it's 27 kJ/mol (30%) off, and orders only 16 of 21 clear pairs rightly, so it doesn't predict selectivities. Its 22 activation energies are 30 kJ/mol (51%) too low on average. No molecule tested an oxidation, fluoride's attack on Si, or any bond of Si or Ge but Si–O, and nothing tested HfO₂, ZrO₂, a low-k film or any III–V compound but AlN. Water's own path also runs in such a bath, so a barrier above water's doesn't mean that this etchant slows the step. In our own tests, three new searches in place of the one, with an earlier and less thorough way of following them up, moved 102 barriers by 4 kJ/mol (6%) on average, 13 of them by over 10, and by at most 26. Converging and vibrating the structures again in a triple-zeta basis on every atom moved 21 smaller cases' barriers by 1.2 kJ/mol (1.4%) on average, and by at most 4. The forces leave out the grid's response. Adding it, on a finer grid, moved 34 structures' free energies by 0.3 kJ/mol on average (0.4% of a typical barrier), and by at most 3.", "separate_reactants": {"about": "The zero of every level is the cluster alone at 1 mol/L, and the etchant together with its waters at 1 mol/L, each in the continuum.", "cluster": {"centre": "Ge6", "centre's_charge": 1.8, "centre's_neighbours": [{"atoms": "Ge6–O5", "group": "O(Ge), which leaves", "length_ang": 1.78, "bond_order": 0.73, "charge": -0.94, "hydrogen_bonds_accepted": 0}, {"atoms": "Ge6–O7", "group": "OH", "length_ang": 1.769, "bond_order": 0.79, "charge": -0.87, "hydrogen_bonds_accepted": 0, "angle_from_the_leaving_atom": 110}, {"atoms": "Ge6–O8", "group": "OH", "length_ang": 1.774, "bond_order": 0.78, "charge": -0.88, "hydrogen_bonds_accepted": 0, "angle_from_the_leaving_atom": 110}, {"atoms": "Ge6–O9", "group": "OH", "length_ang": 1.768, "bond_order": 0.79, "charge": -0.87, "hydrogen_bonds_accepted": 0, "angle_from_the_leaving_atom": 111}], "highest_filled_eV": -11.494, "lowest_empty_eV": 0.254}, "etchant_with_its_waters": {"molecules": "OH⁻ + 3 H₂O", "highest_filled_eV": -9.85}}, "mechanism": "associative: the centre takes a new group, and the bond breaks afterwards", "lowest_path_found": [{"point": "the reactants' complex", "molecules": "Ge₂H₅O₇⁻ + 4 H₂O", "free_energy_at_25_C_kJ_per_mol": {"ωB97M-V": -24.9, "PBE0-D3(BJ)": -28.9, "r²SCAN-D4": -36.7, "LC-ωPBE-D3(BJ)": -17.1, "ωB97M-V in C-PCM": -38.0}, "energy_without_thermal_terms_by_ωB97M-V_kJ_per_mol": -114.3, "centre": "Ge6", "centre's_charge": 1.77, "centre's_neighbours": [{"atoms": "Ge6–O5", "group": "O(Ge), which leaves", "length_ang": 1.768, "bond_order": 0.76, "charge": -0.96, "hydrogen_bonds_accepted": 0}, {"atoms": "Ge6–O7", "group": "OH", "length_ang": 1.773, "bond_order": 0.78, "charge": -0.9, "hydrogen_bonds_accepted": 0, "angle_from_the_leaving_atom": 111}, {"atoms": "Ge6–O8", "group": "OH", "length_ang": 1.774, "bond_order": 0.77, "charge": -0.87, "hydrogen_bonds_accepted": 1, "angle_from_the_leaving_atom": 113}, {"atoms": "Ge6–O9", "group": "OH", "length_ang": 1.775, "bond_order": 0.78, "charge": -0.87, "hydrogen_bonds_accepted": 0, "angle_from_the_leaving_atom": 108}]}, {"point": "saddle 1", "what": "Between the two ends of its descents, Ge6–O10 forms and H16 moves from O10 to O4.", "unstable_mode_per_cm": "670i", "that_mode_mostly_changes": ["O4–H16", "O10–H16"], "free_energy_at_25_C_kJ_per_mol": {"ωB97M-V": -7.6, "PBE0-D3(BJ)": -6.8, "r²SCAN-D4": -22.2, "LC-ωPBE-D3(BJ)": 1.6, "ωB97M-V in C-PCM": -18.8}, "energy_without_thermal_terms_by_ωB97M-V_kJ_per_mol": -94.9, "centre": "Ge6", "centre's_charge": 1.71, "centre's_neighbours": [{"atoms": "Ge6–O5", "group": "O(Ge), which leaves", "length_ang": 1.807, "bond_order": 0.69, "charge": -0.96, "hydrogen_bonds_accepted": 0}, {"atoms": "Ge6–O7", "group": "OH", "length_ang": 1.847, "bond_order": 0.64, "charge": -0.93, "hydrogen_bonds_accepted": 0, "angle_from_the_leaving_atom": 94}, {"atoms": "Ge6–O8", "group": "OH", "length_ang": 1.809, "bond_order": 0.71, "charge": -0.87, "hydrogen_bonds_accepted": 1, "angle_from_the_leaving_atom": 117}, {"atoms": "Ge6–O9", "group": "OH", "length_ang": 1.804, "bond_order": 0.73, "charge": -0.89, "hydrogen_bonds_accepted": 0, "angle_from_the_leaving_atom": 120}, {"atoms": "Ge6–O10", "group": "OH₂", "length_ang": 2.078, "bond_order": 0.39, "charge": -0.78, "hydrogen_bonds_accepted": 0, "angle_from_the_leaving_atom": 88}], "other_changing_bonds": [{"atoms": "O4–H16", "length_ang": 1.264, "bond_order": 0.38}, {"atoms": "O10–H16", "length_ang": 1.168, "bond_order": 0.47}]}, {"point": "intermediate 1", "what": "an adduct", "molecules": "Ge₂H₇O₈⁻ + 3 H₂O", "free_energy_at_25_C_kJ_per_mol": {"ωB97M-V": -38.1, "PBE0-D3(BJ)": -31.8, "r²SCAN-D4": -43.0, "LC-ωPBE-D3(BJ)": -28.8, "ωB97M-V in C-PCM": -52.7}, "energy_without_thermal_terms_by_ωB97M-V_kJ_per_mol": -123.7, "centre": "Ge6", "centre's_charge": 1.71, "centre's_neighbours": [{"atoms": "Ge6–O5", "group": "O(Ge), which leaves", "length_ang": 1.908, "bond_order": 0.53, "charge": -0.94, "hydrogen_bonds_accepted": 1}, {"atoms": "Ge6–O7", "group": "OH", "length_ang": 1.817, "bond_order": 0.7, "charge": -0.9, "hydrogen_bonds_accepted": 0, "angle_from_the_leaving_atom": 89}, {"atoms": "Ge6–O8", "group": "OH", "length_ang": 1.877, "bond_order": 0.61, "charge": -0.94, "hydrogen_bonds_accepted": 0, "angle_from_the_leaving_atom": 179}, {"atoms": "Ge6–O9", "group": "OH", "length_ang": 1.825, "bond_order": 0.67, "charge": -0.86, "hydrogen_bonds_accepted": 1, "angle_from_the_leaving_atom": 90}, {"atoms": "Ge6–O11", "group": "OH", "length_ang": 1.831, "bond_order": 0.66, "charge": -0.85, "hydrogen_bonds_accepted": 1, "angle_from_the_leaving_atom": 88}], "imaginary_modes_counted_as_real_per_cm": ["2i"]}, {"point": "saddle 2", "what": "Between the two ends of its descents, Ge6–O5 breaks.", "unstable_mode_per_cm": "96i", "that_mode_mostly_changes": ["O5–Ge6"], "free_energy_at_25_C_kJ_per_mol": {"ωB97M-V": 1.3, "PBE0-D3(BJ)": 4.5, "r²SCAN-D4": -7.5, "LC-ωPBE-D3(BJ)": 13.2, "ωB97M-V in C-PCM": -11.9}, "energy_without_thermal_terms_by_ωB97M-V_kJ_per_mol": -95.1, "centre": "Ge6", "centre's_charge": 1.73, "centre's_neighbours": [{"atoms": "Ge6–O5", "group": "O(Ge), which leaves", "length_ang": 2.489, "bond_order": 0.18, "charge": -1.0, "hydrogen_bonds_accepted": 1}, {"atoms": "Ge6–O7", "group": "OH", "length_ang": 1.78, "bond_order": 0.77, "charge": -0.89, "hydrogen_bonds_accepted": 0, "angle_from_the_leaving_atom": 88}, {"atoms": "Ge6–O8", "group": "OH", "length_ang": 1.811, "bond_order": 0.7, "charge": -0.91, "hydrogen_bonds_accepted": 0, "angle_from_the_leaving_atom": 168}, {"atoms": "Ge6–O9", "group": "OH", "length_ang": 1.796, "bond_order": 0.72, "charge": -0.86, "hydrogen_bonds_accepted": 1, "angle_from_the_leaving_atom": 84}, {"atoms": "Ge6–O10", "group": "OH", "length_ang": 1.785, "bond_order": 0.76, "charge": -0.88, "hydrogen_bonds_accepted": 0, "angle_from_the_leaving_atom": 73}]}, {"point": "the products' complex", "molecules": "GeH₄O₄ + GeH₃O₄⁻ + 3 H₂O", "free_energy_at_25_C_kJ_per_mol": {"ωB97M-V": -19.4, "PBE0-D3(BJ)": -24.9, "r²SCAN-D4": -31.6, "LC-ωPBE-D3(BJ)": -14.1, "ωB97M-V in C-PCM": -27.7}, "energy_without_thermal_terms_by_ωB97M-V_kJ_per_mol": -105.3, "centre": "Ge6", "centre's_charge": 1.71, "centre's_neighbours": [{"atoms": "Ge6–O5", "group": "OH(Ge), which leaves", "length_ang": 3.517, "bond_order": 0, "charge": -0.88, "hydrogen_bonds_accepted": 1}, {"atoms": "Ge6–O7", "group": "OH", "length_ang": 1.808, "bond_order": 0.69, "charge": -0.88, "hydrogen_bonds_accepted": 1}, {"atoms": "Ge6–O8", "group": "OH", "length_ang": 1.785, "bond_order": 0.76, "charge": -0.91, "hydrogen_bonds_accepted": 0}, {"atoms": "Ge6–O9", "group": "OH", "length_ang": 1.796, "bond_order": 0.73, "charge": -0.89, "hydrogen_bonds_accepted": 0}, {"atoms": "Ge6–O11", "group": "O", "length_ang": 1.726, "bond_order": 0.97, "charge": -1.02, "hydrogen_bonds_accepted": 2}]}], "barrier": {"at_25_C_kJ_per_mol": {"ωB97M-V": 39.3, "PBE0-D3(BJ)": 36.3, "r²SCAN-D4": 35.5, "LC-ωPBE-D3(BJ)": 42.0, "ωB97M-V in C-PCM": 40.8}, "range_over_the_methods_kJ_per_mol": 6.5, "that_range_as_percent_of_ωB97M-V's_barrier": 17, "by_ωB97M-V_it_runs": "from intermediate 1 to saddle 2", "its_parts_by_ωB97M-V_kJ_per_mol": {"energy_in_a_vacuum": 25.7, "the_continuum": 2.8, "zero_point_energy": 3.5, "thermal_enthalpy": -4.7, "minus_T_times_entropy": 12.0}, "the_same_rise_by_the_structures'_B3LYP-D4_kJ_per_mol": 34.2}, "rates": [{"celsius": 25, "barrier_by_ωB97M-V_kJ_per_mol": 39.3, "log10_of_the_rate_per_second_with_1_mol_per_L_of_etchant": {"ωB97M-V": 5.9, "PBE0-D3(BJ)": 6.4, "r²SCAN-D4": 6.6, "LC-ωPBE-D3(BJ)": 5.4, "ωB97M-V in C-PCM": 5.7}, "log10_of_the_dilute_rate_constant_from_the_separate_reactants_by_ωB97M-V_L_per_mol_s": "so high that the reactants' meeting would limit it"}, {"celsius": 80, "barrier_by_ωB97M-V_kJ_per_mol": 41.1, "log10_of_the_rate_per_second_with_1_mol_per_L_of_etchant": {"ωB97M-V": 6.8, "PBE0-D3(BJ)": 7.2, "r²SCAN-D4": 7.4, "LC-ωPBE-D3(BJ)": 6.4, "ωB97M-V in C-PCM": 6.6}}], "net_reaction": {"about": "That bond's reaction with the neutral reagent, between separate molecules in the continuum with no explicit water, each at 1 mol/L but for water, which is pure. Against eight measured equilibria, ωB97M-V's net reactions are 28 kJ/mol (109%) too favourable for the four in which HF replaces a borate's OH, and 6 (47%) off on average for the rest.", "smiles": "O + [OH][Ge]([OH])([OH])[O][Ge]([OH])([OH])[OH] >> [OH][Ge]([OH])([OH])[OH] + [OH][Ge]([OH])([OH])[OH]", "free_energy_at_25_C_kJ_per_mol": {"ωB97M-V": -7.4, "PBE0-D3(BJ)": -7.2, "r²SCAN-D4": -7.9, "LC-ωPBE-D3(BJ)": -6.9, "CCSD(T)": -6.5, "ωB97M-V in C-PCM": -3.5}, "energy_without_thermal_terms_by_ωB97M-V_kJ_per_mol": 12.1}, "other_saddles_or_held_points": {"about": "These are the structures' own B3LYP-D4 energies, with no thermal terms, above the reactants' complex. None is on the paths above.", "list": [{"between": ["the products' complex", "an adduct"], "is_a_saddle": true, "energy_kJ_per_mol": 58.2, "changing_bonds_ang": ["O–Ge 2.36"]}, {"between": ["intermediate 1", "an adduct"], "is_a_saddle": true, "energy_kJ_per_mol": 59.6, "changing_bonds_ang": ["O–H 1.27", "O–H 1.16"]}]}, "starts_in_the_search": 10939, "series": ["Ge–OGe(OH)₃, with OH or F on the centre, in which what changes is the number of F groups on the centre", "Ge(OH)₃ bound to a bridge or a halogen, in which what changes is the group that leaves", "M(OH)₃–OM(OH)₃, in which what changes is the element M", "Ge(OH)₃–OGe(OH)₃ with each etchant"], "structures_ang": {"the separate cluster": ["O -1.713 0.677 0.645", "Ge -0.489 -0.357 1.429", "O 0.066 0.239 2.997", "O -1.063 -1.975 1.843", "O 0.837 -0.387 0.258", "Ge 0.955 0.186 -1.424", "O 2.352 1.255 -1.607", "O -0.570 0.955 -1.904", "O 1.410 -1.136 -2.508", "H -2.595 0.633 1.051", "H 0.411 1.146 2.950", "H -1.401 -2.460 1.071", "H 2.268 2.072 -1.087", "H -1.192 0.974 -1.143", "H 0.725 -1.821 -2.571"], "the reactants' complex": ["O 2.989 -0.550 -2.198", "Ge 1.357 -0.357 -1.478", "O 0.360 -0.293 -2.960", "O 0.911 -1.549 -0.318", "O 1.363 1.319 -0.803", "Ge 0.394 2.088 0.460", "O 1.080 1.764 2.063", "O -1.322 1.646 0.367", "O 0.397 3.840 0.178", "O 0.935 -0.924 2.200", "O -1.650 -2.090 -0.341", "O -1.811 -0.507 1.913", "O -2.149 0.158 -1.893", "H 3.641 -0.831 -1.537", "H -0.578 -0.106 -2.704", "H 0.997 -1.194 1.219", "H 1.114 0.781 2.218", "H -1.536 0.881 0.978", "H 1.286 4.186 -0.007", "H 1.518 -1.516 2.696", "H -1.813 -3.034 -0.478", "H -0.645 -1.959 -0.367", "H -1.918 -1.156 1.179", "H -0.896 -0.686 2.226", "H -2.133 -0.706 -1.421", "H -1.892 0.795 -1.190"], "saddle 1": ["O 3.273 -0.908 -2.025", "Ge 1.664 -0.523 -1.353", "O 0.722 -0.310 -2.847", "O 1.027 -1.701 -0.229", "O 1.777 1.034 -0.485", "Ge 0.729 1.691 0.832", "O 0.838 3.436 0.236", "O -1.060 1.577 0.586", "O 1.456 2.209 2.399", "O 0.716 -0.214 1.662", "O -1.586 -2.123 -0.482", "O -2.071 -0.715 1.800", "O -1.759 0.314 -1.851", "H 3.907 -1.151 -1.331", "H -0.202 -0.042 -2.603", "H 0.855 -0.999 0.809", "H 0.582 3.491 -0.697", "H -1.470 0.807 1.044", "H 1.550 1.434 2.973", "H -0.147 -0.424 2.067", "H -1.808 -3.035 -0.720", "H -0.585 -2.070 -0.437", "H -2.971 -0.743 2.158", "H -2.055 -1.330 1.026", "H -1.863 -0.579 -1.455", "H -1.518 0.874 -1.079"], "intermediate 1": ["O -1.869 -1.603 -2.000", "Ge -1.056 -0.122 -1.464", "O -2.300 0.897 -0.700", "O -0.430 0.614 -2.961", "O 0.250 -0.456 -0.335", "Ge 1.938 0.372 -0.008", "O 2.676 -1.282 0.148", "O 3.609 1.181 0.267", "O 1.795 1.274 -1.587", "O -0.668 -1.983 1.686", "O 1.202 1.130 1.488", "O -1.116 2.490 1.156", "O -2.823 -2.847 0.240", "H -2.280 -2.077 -1.230", "H -1.893 1.514 -0.035", "H 0.455 0.983 -2.723", "H 1.981 -1.947 0.027", "H 4.099 0.731 0.971", "H 2.590 1.806 -1.747", "H -0.287 -1.392 0.982", "H 1.871 1.681 1.925", "H -0.248 2.025 1.283", "H -0.881 -1.390 2.421", "H -0.887 3.355 0.786", "H -2.101 -2.543 0.848", "H -3.626 -2.412 0.565"], "saddle 2": ["O 1.547 -1.410 2.225", "Ge 0.128 -0.358 1.980", "O -0.280 0.075 3.670", "O -1.268 -1.361 1.415", "O 0.351 0.978 0.908", "Ge -1.289 1.599 -0.858", "O -2.524 0.730 0.086", "O -2.353 2.400 -2.085", "O -0.286 0.519 -1.884", "O -0.590 3.123 -0.245", "O -0.440 -2.124 -1.107", "O 2.249 0.620 -0.814", "O 2.268 -2.114 -0.342", "H 1.877 -1.734 1.348", "H -0.870 0.845 3.709", "H -1.044 -1.783 0.550", "H -2.159 -0.023 0.607", "H -2.890 1.755 -2.568", "H 2.857 1.369 -0.897", "H -0.001 2.840 0.482", "H -0.909 -2.696 -1.732", "H -0.473 -1.212 -1.489", "H 0.672 0.586 -1.654", "H 1.629 0.824 -0.040", "H 1.355 -2.267 -0.673", "H 2.444 -1.180 -0.593"], "the products' complex": ["O -3.275 2.255 -0.205", "Ge -1.881 1.177 -0.420", "O -2.215 -0.098 0.765", "O -1.884 0.588 -2.096", "O -0.378 2.048 -0.050", "Ge 1.517 -0.721 1.004", "O -0.005 -1.697 0.995", "O 1.568 -0.012 2.641", "O 2.905 -1.858 0.909", "O 0.559 -0.523 -2.485", "O 1.600 0.410 -0.298", "O 0.021 2.268 2.660", "O -0.190 -2.924 -1.447", "H -3.302 2.970 -0.860", "H -1.431 -0.696 0.888", "H 1.118 -0.338 -3.253", "H -0.082 -2.209 0.147", "H 1.026 0.816 2.692", "H 2.851 -2.556 1.582", "H -1.003 0.192 -2.334", "H 1.039 -0.151 -1.667", "H 0.437 1.431 -0.175", "H 0.541 3.065 2.842", "H -0.159 2.293 1.688", "H 0.495 -3.598 -1.571", "H 0.130 -2.133 -1.949"]}, "run_times": ["search by a learned potential (OrbMol-v2) plus a model of solvation (26 atoms): 682 s on 32 vCPUs (AMD EPYC).", "convergence of saddles, with the descents to their ends, by B3LYP-D4 in C-PCM water, in PySCF, 4 runs (26 atoms): 736 to 1,386 s each on 16 vCPUs (AMD EPYC).", "relaxation of the lowest candidates by B3LYP-D4 in C-PCM water, in PySCF, 3 runs (26 atoms): 471 to 604 s each on 16 vCPUs (AMD EPYC).", "vibrations by B3LYP-D4 in C-PCM water, in PySCF, 5 runs (26 atoms): 564 to 1,300 s each on 32 vCPUs (AMD EPYC, Intel Xeon).", "search by a learned potential (OrbMol-v2) plus a model of solvation, 2 runs (11 to 15 atoms): 130 to 298 s each on 16 vCPUs (AMD EPYC).", "relaxation of the lowest candidates by B3LYP-D4 in C-PCM water, in PySCF (15 atoms): 366 s on 8 vCPUs (Intel Xeon).", "vibrations by B3LYP-D4 in C-PCM water, in PySCF (15 atoms): 256 s on 16 vCPUs (AMD EPYC).", "relaxation of the lowest candidates by B3LYP-D4 in C-PCM water, in PySCF, 3 runs (3 to 11 atoms): 17 to 108 s each on 4 vCPUs (AMD EPYC, Intel Xeon).", "vibrations by B3LYP-D4 in C-PCM water, in PySCF, 3 runs (3 to 11 atoms): 7 to 126 s each on 4 vCPUs (AMD EPYC).", "search by a learned potential (OrbMol-v2) plus a model of solvation, 2 runs (3 to 9 atoms): 10 to 198 s each on 4 vCPUs (AMD EPYC, Intel Xeon).", "def2-TZVPD single points in PySCF, in four functionals in SMD water, and in ωB97M-V also in C-PCM and a vacuum, 5 runs (26 atoms): 606 to 993 s each on 8 vCPUs (AMD EPYC).", "def2-TZVPD single points in PySCF, in four functionals in SMD water, and in ωB97M-V also in C-PCM and a vacuum, 4 runs (3 to 15 atoms): 18 to 336 s each on 4 vCPUs (AMD EPYC)."]}